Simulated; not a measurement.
{"formula": "La6NiRuIn2", "space_group": "R-3", "property": "optical response and colour of a metal", "method": {"name": "r²SCAN", "program": "dft", "known_error": "In our tests on 21 metals, its reflectance near 633 nm missed the measured one by 4 percentage points in the median, but by 19 to 28 in copper, TiN and AuAl₂, and in an earlier test by 38 in VN."}, "notes": ["The spectrum is that of independent particles, without local fields or spin–orbit coupling. The free electrons' damping isn't calculated, but taken as 0.1 eV. The transitions between bands are smeared by 0.1 eV, and their lifetimes, which would smooth peaks and dips, are left out.", "A reflectance is a flat surface's at normal incidence, and the colour is that of its mirror reflection in daylight. They and ε are means over polarisations. The film is free-standing and has that mean ε, and the sunlight is AM1.5G. The sphere is far smaller than the wavelength, and a value for a range is a mean over photon energy. The dip is the lowest clear local minimum from 390 to 750 nm, and its place is only rough.", "r²SCAN misplaces the f levels of La, so the transitions from or to them are unreliable.", "The lowest plasmon is taken as the first energy at which ε₁ rises through zero with an ε₂ under 2, or under 5 if that zero is sharp. The strongest peak of energy loss can lie far higher. Over 8 eV ε₁ often grazes zero, so the plasmon can be many eV wide, and another zero could have counted. Its energy hasn't been tested against measurement."], "structure": {"cell": {"a": 7.726, "c": 18.456}, "sites": [["La", "18f", 0.0008, 0.439, 0.2502], ["Ni", "3a", 0, 0, 0], ["Ru", "3b", 0, 0, 0.5], ["In", "6c", 0, 0, 0.2479]], "relaxed_in": "r²SCAN", "starting_structure": "a calculated one from the Alexandria database"}, "values": {"unscreened_plasma_energy_of_free_electrons_eV": 2.86, "polarisation_of_plasmon_and_onset": "none, as they are those of the mean ε", "lowest_plasmon_eV": 10.98, "interband_onset_eV": null, "reflectance_percent": {"450 nm": 47, "550 nm": 59, "633 nm": 57, "650 nm": 57}, "permittivity_at_633_nm": {"ε1": -2.4, "ε2": 22}, "dip_in_reflectance": {"wavelength_nm": 420, "reflectance_percent": 46}, "interband_ε2": {"0.5 eV": 68, "0.75 eV": 48, "1 eV": 32, "1.25 eV": 28, "1.5 eV": 27, "2 eV": 21, "3 eV": 12, "5 eV": 7.4}, "plasmonic_quality_−ε1/ε2_at_633_nm": 0.11, "colour_CIELAB": {"L*": 81, "a*": -3, "b*": 10, "C*": 10}, "sunlight_absorbed_by_an_opaque_piece_percent": 42, "daylight_through_a_10_nm_film_percent": 25, "width_of_hyperbolic_range_eV": 0.0, "absorption_of_a_small_sphere_in_water_um2_per_um3": {"400 to 700 nm": 18, "700 to 1350 nm": 5.3}, "mean_interband_ε2_from_800_to_2500_nm": 39}, "ground_state": {"method": "r²SCAN", "program": "dft", "energy_above_hull_meV_per_atom": 66, "magnetic_order": "none"}, "notes_on_the_results": {"notes": ["The mean ε₁ first rises through zero at 0.43 eV, but with an ε₂ of 77 that is too damped to count as a plasmon. The lowest zero that is sharp, or has little loss, is the plasmon at 10.98 eV.", "The mean ε₂ of the transitions between bands is already over 1 at 0.3 eV, the lowest energy that is looked at, so no onset is given. A clear window, in which it stays under 1 just above the plasmon, is looked for only where the plasmon lies under 5 eV.", "At 633 nm, by axis, ε is −4.7 + 22i across c and 2.3 + 21i along c. Depending on the polarisation, it reflects 59% across c and 53% along c, a contrast of 7 points by the unrounded values.", "The absorption of a small sphere of it in water has no strong, clear peak between 0.5 and 5 eV, but rises to 72 μm² per μm³ by 5 eV. The sphere's plasmon needs ε₁ near −3.5 and a small ε₂.", "From 1.59 eV to 2.05 eV, ε₁ is negative for one polarisation and positive for another, and that is the widest of several such stretches. But to count as hyperbolic it has to be larger in size than ε₂ in both, and no such range is 0.05 eV wide. Within that stretch it comes nearest at 1.88 eV, where ε is −3.7 + 22i across c and 2.9 + 20i along c.", "The remaining notes are on the crystal's structure and ground state.", "The crystal's relaxation began in space group P-1 with 10 atoms in the primitive cell, and ended within 0.03 Å of the higher symmetry of space group R-3."]}, "run_times": {"this_property": ["r²SCAN single point with independent-particle optics (10 atoms, 6×6×6 k-mesh, 232 bands, k·p interpolation between the k-points): 2.2 min on 16 vCPUs (AMD EPYC)."]}}